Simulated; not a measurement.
{"formula": "Sc3Mg2Cu2", "space_group": "Cmmm", "property": "electric field gradients and quadrupole couplings", "method": {"name": "r²SCAN", "program": "dft", "known_error": "In our tests on 74 crystals, none a known magnet or with a U, 83 quadrupole couplings lay typically 10% from the measured ones, but small ones can be far off, and in four salts with nearly degenerate d orbitals Fe's Mössbauer splittings were mostly 1.6 to 3 times too large."}, "notes": ["The gradients are for atoms at rest. Vzz is the tensor's principal value of largest size. A coupling is the size of eQVzz/h, for the isotope's tabulated quadrupole moment Q (Stone, IAEA, INDC(NDS)-0833, 2021). A site's number counts its element's sites in the structure's order.", "The gradients are those of the magnetic state, whose order, uneven filling of the orbitals or slight distortion can give a site a gradient or an asymmetry that the structure's symmetry forbids. Where it makes a site's atoms differ, the largest is given. An NQR line leaves out the hyperfine field of that order, which would split it."], "caution": "Some of these results are doubtful; see the notes after them.", "values": {"sites": {"Sc1": {"Vzz_1e21_V_per_m2": -0.73, "asymmetry": 0.63, "isotope": "45Sc", "quadrupole_coupling_size_MHz": 3.88, "highest_NQR_line_MHz": 0.797}, "Sc2": {"Vzz_1e21_V_per_m2": 0.77, "asymmetry": 0.33, "isotope": "45Sc", "quadrupole_coupling_size_MHz": 4.09, "highest_NQR_line_MHz": 0.867}, "Mg": {"Vzz_1e21_V_per_m2": 0.66, "asymmetry": 0.84, "isotope": "25Mg", "quadrupole_coupling_size_MHz": 3.18, "highest_NQR_line_MHz": 0.862}, "Cu": {"Vzz_1e21_V_per_m2": -5.51, "asymmetry": 0.77, "Vzz_axis": "along a", "isotope": "63Cu", "quadrupole_coupling_size_MHz": 29.3, "highest_NQR_line_MHz": 16.1}}}, "structure": {"cell": {"a": 4.22, "b": 20.111, "c": 3.293}, "sites": [["Sc", "2a", 0, 0, 0], ["Sc", "4i", 0, 0.1759, 0], ["Mg", "4j", 0, 0.4167, 0.5], ["Cu", "4j", 0, 0.2829, 0.5]], "relaxed_in": "r²SCAN", "starting_structure": "a calculated one from the Alexandria database"}, "ground_state": {"method": "r²SCAN", "program": "dft", "energy_above_hull_meV_per_atom": 38, "magnetic_order": "ferromagnetic", "kind_of_order_is_decided_in_this_method": false}, "notes_on_the_results": {"notes": ["By Löwdin's projections, Cu's d orbitals hold 9.71 electrons, and dxy + dx²−y² − (dxz + dyz)/2 − dz² is +0.01, with z along the axis of Vzz. These counts move charge from anions to cations, so they compare only between sites with like neighbours, and to about 0.03 electron. A positive imbalance makes Vzz more positive, but uneven p orbitals, which aren't counted, often outweigh it.", "At Sc1, Sc2 and Mg, a coarser mesh of k-points may change the gradient by up to a quarter, or by 0.04 × 10²¹ V/m² where it is small.", "Where the asymmetry is near 1, Vzz's sign and axis say little.", "The remaining notes are on the crystal's structure and ground state.", "The magnetic order is undecided, since the lowest states are too close to rank with confidence. DFT often gives a metal weak moments that the real one lacks, so this one's may not be real."]}, "run_times": {"this_property": ["r²SCAN single point with electric field gradients, 2 runs (7 atoms, spin-polarised): 64 s (1,500 k-points) and 1.8 min (2,880 k-points) on 16 vCPUs (AMD EPYC).", "r²SCAN single point (7 atoms, 640 k-points, spin-polarised): 35 s on 16 vCPUs (AMD EPYC).", "Together these used 54 vCPU-minutes."]}}